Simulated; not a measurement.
{"formula": "CsPdGaF6", "space_group": "P312", "property": "magnetic ground state among collinear orders", "method": {"name": "r²SCAN", "program": "dft", "known_error": "On insulators without a U in our tests, it told rightly whether a magnet has a net moment or is an antiferromagnet in 124 of 135, missed measured ordered moments by 0.4 μB on average, and gave an order to 9 of 22 that really have none. Its competing phases and elements may have used any of our builds. Put on one zero, their energies agreed within 0.13 meV per atom in nine of ten, but about one magnetic run in fifty ended in another state."}, "notes": ["The moments are spins alone, and a site's is that within a sphere whose radius is about 0.4 of its atom's shortest bond.", "The nearest spins form triangles, whose three spins can't all be opposed. So a non-collinear order, which this search leaves out, may be lower."], "caution": "Some of these results are doubtful; see the notes after them.", "structure": {"cell": {"a": 5.494, "c": 6.465}, "sites": [["Cs", "1a", 0, 0, 0], ["Pd", "1d", "1/3", "2/3", 0.5], ["Ga", "1f", "2/3", "1/3", 0.5], ["F", "6l", 0.3932, 0.0382, 0.6675]], "relaxed_in": "r²SCAN", "starting_structure": "a calculated one from the Alexandria database"}, "values": {"magnetic_order": "antiferromagnetic", "kind_of_order_is_decided_in_this_method": true, "net_moment_μB_per_formula_unit": 0.0, "site_moments_μB": {"Pd": [1.43, -1.43], "F": [0.07, -0.07]}, "list_of_orders": [{"order": "the ground state's order (spins opposed in 2/3 of the Pd–Pd pairs at 5.49 Å and all at 6.46 Å)", "energy_meV_per_magnetic_atom": -0.8}, {"order": "spins opposed in 2/3 of the Pd–Pd pairs at 5.49 Å and none at 6.46 Å", "energy_meV_per_magnetic_atom": -0.8}, {"order": "spins opposed in none of the Pd–Pd pairs at 5.49 Å and all at 6.46 Å", "energy_meV_per_magnetic_atom": 0.0}, {"order": "parallel spins", "energy_meV_per_magnetic_atom": 0}]}, "ground_state": {"method": "r²SCAN", "program": "dft", "energy_above_hull_meV_per_atom": 25}, "notes_on_the_results": {"notes": ["By their coarse meshes of k-points, the list's energies can be several meV off.", "The lowest orders that were compared lie within 1 meV per magnetic atom of each other, so in this method the crystal would order only below about 10 K, if at all, unless other pairs of spins couple more strongly.", "Spins are opposed in 2/3 of the Pd–Pd pairs at 5.49 Å and in all at 6.46 Å. The spins form alternating (101) layers, 3.8 Å apart.", "This is the lowest state found from five collinear starts. The list's distances and energies, per Pd, are from rougher runs with fewer k-points, on the structure relaxed from parallel spins. With the full k-points, and relaxed only where that promised a gain, this state lies 0.8 meV per Pd below parallel spins. Relaxing this order promised next to no gain, so its structure is the one to which the parallel start relaxed. The list leaves out the state without moments, which lies at +1222.", "Without a U, the gap in r²SCAN of a compound with moments on an open d shell can be several times too narrow."]}}